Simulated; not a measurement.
{"what": "The least recoil energy that knocks W off a surface, as in sputtering and in the ion step of plasma atomic layer etching", "surface": "bare W(110), then modified (added Cl: 4 in the cell, or 4.7 per nm²)", "kick": "It's given to the W atom, along the outward normal.", "series": "Other records change the material, its ending, the modifier, its coverage, the kicked atoms or the angle.", "method": "Born–Oppenheimer molecular dynamics in plane-wave PAW DFT, with r²SCAN in VASP, a cutoff of 400 eV and no dipole correction. It has a shifted 2×2 mesh, Gaussian smearing of 0.2 eV, whose free energy it follows, and the PAW files Cl and W.", "search": "The kicked atoms are given one common velocity, and the rest start still, at 0 K. Velocity Verlet moves them on VASP's forces, with no thermostat and a time step that keeps each move under about 0.1 Å. As bonds stretch, the electrons are solved again from spin-polarised starts, and a lower state is taken. A trial near the threshold then goes back to about where that state became the lower. The energy that it still gains is added to the outward motion of the kicked atoms and their ligands. A trial ends once the leading atom has turned back, or has come clear, with whatever it carries, by 2.5 Å more than the covalent radii's sum and at least 4 Å, or by 0.8 Å less once it's over the whole slab and pulled by under 0.2 eV/Å. One that does neither in 1.6 ps or 700 steps, or that nears the slab's next image, counts as not leaving. One that is clear counts as leaving if it has energy to spare. That is its kinetic energy along the normal, less the binding that remains and the numerical drift of the total energy, of which a hot molecule, or one with atoms that weren't kicked, is charged only its rise's share. The binding comes from the slab and the fragment calculated apart, each neutral and as it stands. Kicks are tried until one that takes it off and one that doesn't lie within 6%. That assumes that a stronger kick never does less, which can fail where the atom runs into others or can take them with it. Where that seemed likely, a weaker kick was tried too.", "limits": "This is one site and one direction, and counts only the first flight. What leaves is taken to be neutral, and the electrons stay in their lowest state that was found. Their total spin is free to change, which a real flight may be too quick for, and would then cost more. There are no vibrations, which would spread the threshold, and no spin–orbit coupling, which would lower it for a heavy open-shell atom. It isn't the ion energy at which sputtering begins, since an ion passes on only part of its energy, and that has to be turned outwards.", "check_against_measurements": "Three thresholds in r²SCAN were checked against electron-beam damage. A threshold's largest part is the energy to free an atom, which was checked by 24 elements' cohesive energies, without zero-point or spin–orbit terms. In r²SCAN those are a mean of 0.36 eV (6%) off, and the differences between elements 0.51 eV (25%), of which 94% have the right sign. The three thresholds meet the marks that were set beforehand, but those differences miss theirs, of 20%, so a comparison between elemental solids is rough. W's own cohesive energy is 8.06 eV, 9.4% under the measured one (Kittel, 2005). Its bonds to other elements weren't checked.", "slab": "W₆₀Cl₄, over 85 Å². The slab was cut from the bulk crystal, with 5 atomic layers. The lowest 2 are held at the bulk's places. The modified layer is the lowest, in r²SCAN+rVV10 in our DFT code, of those that learned potentials proposed after 8,152 trial structures. A plasma leaves a layer that is less ordered, and often thicker. Its lattice is r²SCAN+rVV10's, from our DFT code. Its free atoms were relaxed in r²SCAN in VASP, to a largest force of 0.04 eV/Å.", "threshold_in_r²SCAN": {"eV": 13.0, "between_eV": [12.62, 13.31], "found": "as the middle of those two kicks, to within 2.7%", "the_W_leaves_just_above_it_as": "W", "ratio_to_the_frozen_removal_energy": 1.39}, "the_kicked_atoms": {"about": "In r²SCAN, before the kick. Bonds are judged by distance, up to 1.25 times the covalent radii's sum, but none is counted between a compound's cations, and only one for an H on a non-metal. Bader's charges scatter by about 0.1 e between like atoms.", "kicked_mass_Da": 183.8, "depth_of_the_W_under_the_highest_atom_Å": 1.83, "bonds_to_the_rest_Å": {"W–W": [2.66, 2.68, 2.75, 2.77, 2.88, 2.9, 3.11, 3.14, 3.15, 3.22], "W–Cl": [2.61, 2.62]}, "in_the_way": "Going straight, a kicked W would pass 1.86 Å from Cl 62. They're 2.61 Å apart at rest, and their covalent radii sum to 2.64. So it probably has to squeeze past, and the threshold may not be a measure of its bonds alone.", "Bader_charges_e": {"the_kicked_W": 0.23, "mean_of_the_atoms_that_hold_it": {"Cl": -0.59, "W": 0.11}}}, "frozen_removal_energy": {"about": "The energy to take the kicked atoms far away with every atom frozen, theirs and the slab's, as single points on the r²SCAN structure. The slab and the free atoms are each neutral, and each the lowest that a few starting spins led to. The other methods start from r²SCAN's electronic states, and only rVV10 has long-range dispersion. Nothing relaxes, so it's more than a desorption energy.", "eV": {"r²SCAN": 9.29, "r²SCAN+rVV10": 9.73, "PBEsol": 10.76, "RPBE": 8.63}, "the_methods": "agree that it costs energy", "spread_eV": 2.12, "spread_%_of_r²SCAN's": 22.8, "moments_in_r²SCAN_μB": {"free W": 6, "the slab that is left": 0.05}, "note": "That is r²SCAN's lowest state of the free atom, but the real one's has 4 unpaired electrons, by ASE's table."}, "trials_in_r²SCAN": [{"kick_eV": 12.62, "outcome": "the W turned back", "after_fs": 702, "steps_calculated": 169, "highest_rise_Å": 4.81, "gained_by_changes_of_spin_state_eV": 0.04, "drift_of_the_total_energy_%_of_the_kick": -0.7}, {"kick_eV": 13.31, "outcome": "W leaves", "after_fs": 435, "steps_calculated": 110, "highest_rise_Å": 5.95, "kinetic_energy_along_the_normal_eV": 0.52, "binding_that_remains_eV": 0.12, "spare_eV": 0.49, "gained_by_changes_of_spin_state_eV": 0.03, "drift_of_the_total_energy_%_of_the_kick": -0.7}], "the_slowest_flight_that_left": {"about": "In r²SCAN, after the kick of 13.31 eV. The rise, the kinetic energy and the pull are along the normal, for the centre of mass of the kicked atoms with any ligands that hung on them, less any that have broken away. Their moment is that within the PAW spheres, which hold only part of it.", "columns": ["fs", "rise_Å", "kinetic_energy_eV", "the_cell's_potential_energy_eV", "pull_back_eV_per_Å", "moment_μB"], "rows": [[15.08, 0.55, 11.56, 1.67, 6.17, 0.0], [31.74, 1.08, 8.09, 3.75, 5.46, 1.16], [47.96, 1.52, 6.27, 4.65, 3.23, 2.29], [70.16, 2.05, 4.68, 7.09, 2.88, 3.42], [95.94, 2.58, 3.25, 9.21, 2.51, 3.92], [122.73, 3.03, 2.26, 9.93, 1.84, 4.18], [158.46, 3.53, 1.52, 10.79, 1.18, 4.36], [203.11, 4.04, 1.03, 10.54, 0.77, 4.43], [252.23, 4.5, 0.74, 10.72, 0.45, 4.47], [314.75, 5.02, 0.61, 9.78, 0.14, 4.55], [377.26, 5.51, 0.56, 10.34, 0.08, 4.56]], "hardest_pull_eV_per_Å": 7.09, "at_a_rise_of_Å": 0.82, "as_W_comes_clear": {"angle_from_the_normal_deg": 23, "kinetic_energy_of_its_sideways_motion_eV": 0.1, "kinetic_energy_of_the_slab_eV": 2.14, "largest_move_of_an_atom_of_the_slab_Å": 1.78}}, "least_energy_of_a_particle_that_could_give_the_kick": {"about": "By the kinematics of one elastic head-on collision, from the r²SCAN threshold. They hold only for one direct hit from behind the atom, as by an electron that has crossed a thin foil, and aren't thresholds for a plasma's ions.", "an_ion_eV": {"He": 155.0, "Ne": 36.4, "Ar": 22.1, "Kr": 15.1, "Xe": 13.3}, "an_electron_keV": 660.0}, "tests_of_the_method": {"The frozen removal energy in r²SCAN on a shifted 4×4 mesh": {"eV": 9.35, "difference_eV": 0.05, "difference_%": 0.6}}, "structure": {"about": "In Å, with atoms counted from 0.", "cell": [[10.485, 0.0, 0.0], [-3.813, 8.088, 0.0], [0.0, 0.0, 24.8]], "symbols": ["W", "W", "W", "W", "W", "W", "W", "W", "W", "W", "W", "W", "W", "W", "W", "W", "W", "W", "W", "W", "W", "W", "W", "W", "W", "W", "W", "W", "W", "W", "W", "W", "W", "W", "W", "W", "W", "W", "W", "W", "W", "W", "W", "W", "W", "W", "W", "W", "W", "W", "W", "W", "W", "W", "W", "W", "W", "W", "W", "W", "Cl", "Cl", "Cl", "Cl"], "positions": [[-0.477, 4.718, 2.0], [0.0, 7.414, 2.0], [1.43, 0.674, 2.0], [1.906, 3.37, 2.0], [2.383, 6.066, 2.0], [4.289, 2.022, 2.0], [4.766, 4.718, 2.0], [5.242, 7.414, 2.0], [6.672, 0.674, 2.0], [7.149, 3.37, 2.0], [-2.86, 6.066, 2.0], [-0.953, 2.022, 2.0], [0.953, 5.392, 4.235], [5.242, 0.0, 4.235], [2.86, 1.348, 4.235], [3.336, 4.044, 4.235], [3.813, 6.74, 4.235], [5.719, 2.696, 4.235], [6.196, 5.392, 4.235], [0.0, 0.0, 4.235], [8.102, 1.348, 4.235], [-1.906, 4.044, 4.235], [-1.43, 6.74, 4.235], [0.477, 2.696, 4.235], [2.385, 6.063, 6.466], [6.67, 0.678, 6.471], [4.29, 2.022, 6.467], [4.768, 4.718, 6.469], [5.239, 7.416, 6.47], [7.149, 3.368, 6.471], [-2.86, 6.065, 6.47], [1.429, 0.67, 6.467], [-0.954, 2.026, 6.468], [-0.479, 4.717, 6.467], [0.0, 7.411, 6.471], [1.909, 3.367, 6.47], [3.813, 6.738, 8.7], [8.093, 1.369, 8.721], [5.71, 2.702, 8.714], [6.205, 5.38, 8.693], [-0.003, -0.002, 8.7], [-1.908, 4.053, 8.712], [-1.42, 6.741, 8.706], [2.844, 1.338, 8.694], [0.474, 2.683, 8.695], [0.967, 5.395, 8.694], [5.259, -0.006, 8.693], [3.337, 4.041, 8.704], [5.226, 7.451, 10.833], [-0.908, 1.964, 10.866], [7.095, 3.452, 10.967], [-2.898, 6.087, 10.856], [1.422, 0.761, 10.882], [-0.493, 4.677, 10.827], [0.004, 7.324, 10.866], [4.313, 2.0, 10.813], [1.982, 3.324, 10.861], [2.315, 6.117, 10.881], [6.696, 0.604, 10.861], [4.786, 4.778, 10.874], [8.976, 3.422, 12.796], [3.002, 4.693, 12.79], [5.947, 1.984, 12.79], [-1.716, 7.411, 12.785]], "held_atoms": [0, 1, 2, 3, 4, 5, 6, 7, 8, 9, 10, 11, 12, 13, 14, 15, 16, 17, 18, 19, 20, 21, 22, 23], "kicked_atoms": [50], "direction_of_the_kick": [0, 0, 1], "moves_of_over_0.2_Å_by_the_end_of_the_trial_at_13.31_eV": {"W 50": [-0.59, 1.12, 5.95], "Cl 60": [-0.69, 1.64, 0.0], "Cl 61": [-0.88, -0.06, 0.11], "Cl 62": [-0.71, 1.63, 0.09], "Cl 63": [0.65, 0.69, 0.09]}}, "run_times": ["r²SCAN relaxation in VASP (64 atoms): 998 s on 32 vCPUs (Intel Xeon).", "single point in VASP (r²SCAN), 5 runs (63 to 64 atoms): 231 to 1,281 s each on 32 vCPUs (AMD EPYC, Intel Xeon).", "single points of a free atom or molecule in VASP, in several spin states (r²SCAN) (1 atoms): 588 s on 16 vCPUs (AMD EPYC).", "a leg of a r²SCAN trajectory in VASP, 13 runs (64 atoms): 2,290 to 5,583 s each on 32 vCPUs (AMD EPYC, Intel Xeon).", "single points in VASP (r²SCAN, r²SCAN+rVV10, PBEsol, RPBE), 2 runs (63 to 64 atoms): 382 to 439 s each on 32 vCPUs (AMD EPYC).", "single points of a free atom or molecule in VASP, in several spin states (r²SCAN, r²SCAN+rVV10, PBEsol, RPBE) (1 atoms): 1,094 s on 16 vCPUs (AMD EPYC).", "r²SCAN single point in VASP, with Bader's charges by critic2 (64 atoms): 367 s on 32 vCPUs (Intel Xeon)."]}